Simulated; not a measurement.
{"formula": "Rh6Zn5Al", "space_group": "Cmmm", "property": "electric field gradients and quadrupole couplings", "method": {"name": "r²SCAN", "program": "dft", "known_error": "In our tests on 74 crystals, 83 quadrupole couplings of various elements lay typically 10% from the measured ones, and within 25% four times in five, though small ones can be far off."}, "notes": ["The gradients are for atoms at rest. Vzz is the tensor's principal value of largest size. A coupling is the size of eQVzz/h, for the isotope's tabulated quadrupole moment Q (Stone, IAEA, INDC(NDS)-0833, 2021). A site's number counts its element's sites in the structure's order."], "caution": "Some of these results are doubtful; see the notes after them.", "values": {"sites": {"Rh1": {"Vzz_1e21_V_per_m2": null}, "Rh2": {"Vzz_1e21_V_per_m2": null}, "Zn1": {"Vzz_1e21_V_per_m2": 0.72, "asymmetry": 0.91, "isotope": "67Zn", "quadrupole_coupling_size_MHz": 2.12, "highest_NQR_line_MHz": 0.569}, "Zn2": {"Vzz_1e21_V_per_m2": -0.39, "asymmetry": 0.64, "isotope": "67Zn", "quadrupole_coupling_size_MHz": 1.15, "highest_NQR_line_MHz": 0.324}, "Zn3": {"Vzz_1e21_V_per_m2": null}, "Al": {"Vzz_1e21_V_per_m2": 0.11, "asymmetry": 0.31, "Vzz_axis": "along a", "isotope": "27Al", "quadrupole_coupling_size_MHz": 0.395, "highest_NQR_line_MHz": 0.116}}}, "structure": {"cell": {"a": 4.215, "b": 12.647, "c": 5.972}, "sites": [["Rh", "4k", 0, 0, 0.2535], ["Rh", "8n", 0, 0.335, 0.2513], ["Zn", "2b", 0.5, 0, 0], ["Zn", "4i", 0, 0.1668, 0], ["Zn", "4j", 0, 0.1683, 0.5], ["Al", "2c", 0.5, 0, 0.5]], "relaxed_in": "r²SCAN", "starting_structure": "a calculated one from the Alexandria database"}, "ground_state": {"method": "r²SCAN", "program": "dft", "energy_above_hull_meV_per_atom": 0, "magnetic_order": "none"}, "notes_on_the_results": {"notes": ["In 10²¹ V/m², Vzz comes out as −1.07 (asymmetry 0.31) at Rh1, +0.64 (asymmetry 0.04) at Rh2 and +0.1 (asymmetry 0.93) at Zn3. That isn't given as a value, since it changes much with the k-points.", "At Al, a coarser mesh of k-points changes the gradient by 10%.", "By Löwdin's projections, Al's p orbital along the axis of Vzz holds 0.81 electrons, and the two across it 0.82 each on average. These counts move charge from anions to cations, so they compare only between sites with like neighbours, and to about 0.03 electron. In our tests an imbalance of under 0.2 electron followed the gradient poorly.", "At Zn1 and Zn2, a coarser mesh of k-points may change the gradient by up to a quarter, or by 0.04 × 10²¹ V/m² where it is small.", "Where the asymmetry is near 1, Vzz's sign and axis say little."]}, "run_times": {"this_property": ["r²SCAN single point with electric field gradients (12 atoms, 1,200 k-points): 19 s on 16 vCPUs (AMD EPYC).", "r²SCAN single point with electric field gradients (12 atoms, 540 k-points): 30 s on 4 vCPUs (AMD EPYC).", "r²SCAN single point (12 atoms, 540 k-points): 37 s on 4 vCPUs (AMD EPYC).", "Together these used 9.5 vCPU-minutes."]}}